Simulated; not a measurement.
{"formula": "Zr2Al4C5", "space_group": "R-3m", "property": "core-level binding energy in X-ray photoemission", "of": {"line": "Zr 3d5/2"}, "method": {"name": "HSE06 without the valence electrons' spin–orbit coupling, with a core electron lifted to the Fermi level on one atom in a supercell of 99 atoms, and the valence electrons relaxed (ΔSCF)", "program": "dft", "known_error": "In our tests without moments, this calculation in HSE06 put 15 measured lines of elements past Ti too low by 0.4 to 2.8 eV, so only differences between one element's crystals should be set against measurements."}, "notes": ["The energies are the calculation's own, with no measured line to set their scale. In the supercell, the DFT code's search for a lower state of the electrons was off. Satellites, vibrations and surfaces are left out.", "The remaining notes are on the crystal's structure and ground state.", "A measured crystal that otherwise matches it is reported with a distortion to a lower symmetry, which the calculated one lacks."], "values": {"binding_energy_from_the_fermi_level_eV": 178.28, "counted_from": "the Fermi level"}, "structure": {"cell": {"a": 3.343, "c": 41.014}, "sites": [["Zr", "6c", 0, 0, 0.3665], ["Al", "6c", 0, 0, 0.0891], ["Al", "6c", 0, 0, 0.1891], ["C", "3a", 0, 0, 0], ["C", "6c", 0, 0, 0.1363], ["C", "6c", 0, 0, 0.2662]], "relaxed_in": "r²SCAN", "starting_structure": "a measured one from the Crystallography Open Database"}, "ground_state": {"method": "r²SCAN", "program": "dft", "energy_above_hull_meV_per_atom": 29, "magnetic_order": "none"}, "notes_on_the_results": {"notes": ["The same calculation in plain r²SCAN gives 179.64 eV. Part of that difference is the core's own, and alike in all of the element's crystals.", "The remaining notes are on the crystal's structure and ground state.", "The crystal's relaxation began in space group R3m with 11 atoms in the primitive cell, and ended within 0.03 Å of the higher symmetry of space group R-3m."]}, "run_times": {"this_property": ["HSE06 single point (11 atoms, 196 k-points): 23 s on 16 vCPUs (AMD EPYC).", "HSE06 ΔSCF core-level binding energy from a ground state and a spin-polarised core-hole run (99 atoms, 18 k-points): 61 min on 32 vCPUs (Intel Xeon).", "r²SCAN single point (11 atoms, 162 k-points): 14 s on 4 vCPUs (AMD EPYC).", "r²SCAN ΔSCF core-level binding energy from a ground state and a spin-polarised core-hole run (99 atoms, 18 k-points): 3.0 min on 16 vCPUs (AMD EPYC).", "Together these used 34 vCPU-hours."]}}